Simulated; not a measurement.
{"formula": "Ba3Pt4Ge4", "space_group": "Immm", "property": "Bader charges", "method": {"name": "r²SCAN, with Bader's analysis of the density", "program": "our DFT code", "known_error": "In our tests on over 100 crystals, our DFT code's and VASP's mean charges of an element differed by 0.01 e in the median, and by about 0.3 e at most, in perchlorates, where our DFT code's match a calculation with all the electrons."}, "notes": ["Sites are numbered by element in the order of the structure's list, and are given only where an element's atoms differ by 0.05 e or more.", "A Bader charge is not an oxidation state: in a salt it's usually smaller, and in an alloy it also counts how the atoms share the space.", "Our own script averages the atoms' charges, and gives any maximum of the density on a bond between two like atoms of a non-metal or metalloid to those atoms.", "Electrons between the atoms, as in an electride, count as an atom's unless the density has a maximum there.", "The values leave out spin–orbit coupling."], "values": {"mean_charges_e": {"Ba": 1.3, "Pt": -0.97, "Ge": -0.01}, "charges_of_unlike_sites_e": {"Pt1": -0.84, "Pt2": -1.11, "Ge1": -0.36, "Ge2": 0.35}, "mean_basin_volumes_Å3": {"Ba": 25.2, "Pt": 26.2, "Ge": 20.1}}, "structure": {"cell": {"a": 4.441, "b": 4.709, "c": 24.955}, "sites": [["Ba", "2a", 0, 0, 0], ["Ba", "4j", 0.5, 0, 0.1464], ["Pt", "4i", 0, 0, 0.2462], ["Pt", "4j", 0.5, 0, 0.3992], ["Ge", "4i", 0, 0, 0.45], ["Ge", "4j", 0.5, 0, 0.2964]], "relaxed_in": "r²SCAN", "starting_structure": "a calculated one from the Alexandria database"}, "ground_state": {"method": "r²SCAN", "program": "our DFT code", "energy_above_hull_meV_per_atom": 111, "magnetic_order": "none"}, "run_times": {"this_property": ["Our DFT code, r²SCAN single point with Bader charges (11 atoms, 432 k-points): 20 s on 16 vCPUs (AMD EPYC)."]}}